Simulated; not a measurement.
{"formula": "Ac2SeS2", "space_group": "P-3m1", "property": "electric field gradients and quadrupole couplings", "method": {"name": "r²SCAN+rVV10", "program": "dft", "known_error": "In our tests on 74 crystals, 83 quadrupole couplings of various elements lay typically 10% from the measured ones, and within 25% four times in five, though small ones can be far off."}, "notes": ["The gradients are for atoms at rest. Vzz is the tensor's principal value of largest size. A coupling is the size of eQVzz/h, for the isotope's tabulated quadrupole moment Q (Stone, IAEA, INDC(NDS)-0833, 2021).", "We haven't compared a gradient at Ac with measurement, so the known error doesn't cover it.", "The values leave out spin–orbit coupling.", "The remaining notes are on the crystal's structure and ground state.", "The gap in r²SCAN+rVV10 is typically 20 to 30% too narrow, by our tests."], "caution": "The crystal's structure or ground state is in some doubt; see the notes after the results.", "values": {"sites": {"Ac": {"Vzz_1e21_V_per_m2": 14.5, "asymmetry": 0.0}, "Se": {"Vzz_1e21_V_per_m2": -4.3, "asymmetry": 0.0}, "S": {"Vzz_1e21_V_per_m2": 0.46, "asymmetry": 0.0, "Vzz_axis": "along c (towards a neighbouring Ac)", "isotope": "33S", "quadrupole_coupling_size_MHz": 0.767, "highest_NQR_line_MHz": 0.384}}}, "structure": {"cell": {"a": 4.839, "c": 7.533}, "sites": [["Ac", "2d", "1/3", "2/3", 0.2482], ["Se", "1a", 0, 0, 0], ["S", "2d", "1/3", "2/3", 0.6445]], "relaxed_in": "r²SCAN+rVV10", "starting_structure": "a calculated one from the Alexandria database"}, "ground_state": {"method": "r²SCAN+rVV10", "program": "dft", "energy_above_hull_meV_per_atom": 23, "magnetic_order": "none"}, "notes_on_the_results": {"notes": ["By Löwdin's projections, S's p orbital along the axis of Vzz holds 1.54 electrons, and the two across it 1.54 each on average. These counts move charge from anions to cations, so they compare only between sites with like neighbours, and to about 0.03 electron. In our tests an imbalance of under 0.2 electron followed the gradient poorly.", "The remaining notes are on the crystal's structure and ground state.", "The crystal lies 23 meV per atom above another structure of this formula, one from our own calculations in space group Pnma."]}, "run_times": {"this_property": ["r²SCAN+rVV10 single point with electric field gradients (5 atoms, 288 k-points): 13 s on 4 vCPUs (Intel Xeon).", "r²SCAN+rVV10 single point (5 atoms, 288 k-points): 20 s on 4 vCPUs (Intel Xeon).", "Together these used 2.2 vCPU-minutes."]}}